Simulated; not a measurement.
{"formula": "Cs3KCl4", "space_group": "Cmmm", "property": "Bader charges", "method": {"name": "r²SCAN+rVV10, with Bader's analysis of the density", "program": "our DFT code", "known_error": "In our tests on over 100 crystals, our DFT code's and VASP's mean charges of an element differed by 0.01 e in the median, and by about 0.3 e at most, in perchlorates, where our DFT code's match a calculation with all the electrons."}, "notes": ["A Bader charge is not an oxidation state: in a salt it's usually smaller, and in an alloy it also counts how the atoms share the space.", "Our own script averages the atoms' charges, and gives any maximum of the density on a bond between two like atoms of a non-metal or metalloid to those atoms.", "The remaining notes are on the crystal's structure and ground state.", "The gap of a halide in r²SCAN+rVV10 is typically 25 to 35% too narrow, by our tests."], "values": {"mean_charges_e": {"Cs": 0.85, "K": 0.87, "Cl": -0.85}, "mean_basin_volumes_Å3": {"Cs": 39.3, "K": 23.4, "Cl": 39.9}}, "structure": {"cell": {"a": 9.609, "b": 13.53, "c": 4.767}, "sites": [["Cs", "2a", 0, 0, 0], ["Cs", "4f", 0.25, 0.25, 0.5], ["K", "2b", 0.5, 0, 0], ["Cl", "4h", 0.2688, 0, 0.5], ["Cl", "4i", 0, 0.261, 0]], "relaxed_in": "r²SCAN+rVV10", "starting_structure": "a calculated one from the Alexandria database"}, "ground_state": {"method": "r²SCAN+rVV10", "program": "our DFT code", "energy_above_hull_meV_per_atom": 47, "magnetic_order": "none"}, "notes_on_the_results": {"notes": ["The basins leave out 3% of the cell, where the density is under 0.001 electrons per bohr³."]}, "run_times": {"this_property": ["Our DFT code, r²SCAN+rVV10 single point with Bader charges (8 atoms, 120 k-points): 18 s on 4 vCPUs (Intel Xeon)."]}}